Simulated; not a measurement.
{"formula": "BaGa2", "space_group": "Imma", "property": "orbital make-up of the electronic states", "method": {"name": "r²SCAN, with Löwdin's projections of the states", "program": "our DFT code", "known_error": "In our tests on 61 crystals, our DFT code and VASP agreed within 0.05 eV on a centre and 1 point on a share nine times in ten, but another choice of orbitals often changes a share by 10 to 60% of itself, and typically moves a centre by 0.1 eV, or by 0.3 for an early metal's d and 0.7 for a metal's p."}, "notes": ["Our DFT code projects the states on free atoms' orbitals, made orthogonal by Löwdin's method, and our own script averages over energy, so counts and shares are approximate.", "A shell's centre is the mean energy of the middle 80% of its filled states, over all its element's atoms, and its marks are the means around their 10% and 90% points. Its count includes its share of the bonds, so a formally empty shell has one too.", "Energies are from the Fermi level, and states are counted down to −17 eV. A shell may have gaps between its marks, so its centre is a mean and needn't be a level. Weight in a distant band can pull a mark far out, and the centre too.", "Densities of states are of both spins, and are converged to about 5%, except beside narrow peaks and in dips. Those at the Fermi level are averaged over about 0.1 eV, so beside a steep edge they take in its tail.", "The rest of the states lies in shells that aren't named, such as most elements' outer s, or in no orbital, as between the atoms. Most metals' empty p shells aren't projected on, so their neighbours' counts and shares take in part of that weight.", "The empty d shell of Ba is projected on for the shares, and not for the counts.", "The d shell of Ba is wide enough to take in part of the neighbours' states, so its weight at the Fermi level can be too high.", "These states are calculated without spin–orbit coupling, which would split Ba 5p."], "caution": "The crystal's structure or ground state is in some doubt; see the notes after the results.", "values": {"filled_shells": {"Ba 5p": {"electrons_per_atom": 5.9, "centre_eV": -14.05, "lower_mark_eV": -14.5, "upper_mark_eV": -13.0}, "Ga 4s": {"electrons_per_atom": 1.3, "centre_eV": -6.23, "lower_mark_eV": -8.4, "upper_mark_eV": -3.3}, "Ga 4p": {"electrons_per_atom": 2.5, "centre_eV": -2.53, "lower_mark_eV": -8.3, "upper_mark_eV": -0.8}}, "states_at_the_fermi_level_per_eV_per_atom": 0.15, "mean_states_per_eV_per_atom_in_ranges_from_the_fermi_level": {"−1.5 to 0 eV": 0.47, "−0.3 to 0 eV": 0.15, "0 to 0.3 eV": 0.12, "0 to 1.5 eV": 0.56}, "shares_at_the_fermi_level_percent": {"Ga 4p": 54, "Ba 5d": 27, "Ga 4s": 13, "the rest": 6}, "states_at_the_fermi_level_per_eV_per_atom_of_its_element": {"Ba 5d": 0.12, "Ga 4s": 0.029, "Ga 4p": 0.12}}, "structure": {"cell": {"a": 4.907, "b": 8.164, "c": 7.739}, "sites": [["Ba", "4e", 0, 0.25, 0.0587], ["Ga", "8h", 0, 0.0775, 0.6581]], "relaxed_in": "r²SCAN", "starting_structure": "a calculated one from the Alexandria database"}, "ground_state": {"method": "r²SCAN", "program": "our DFT code", "energy_above_hull_meV_per_atom": 36, "magnetic_order": "none"}, "notes_on_the_results": {"notes": ["Within 1.5 eV of the Fermi level the density of states, per eV and atom and averaged over about 0.1 eV, is highest (0.94) at +1.25 eV. Within 1.5 eV of the Fermi level it is lowest (0.11) at +0.25 eV.", "The remaining notes are on the crystal's structure and ground state.", "The crystal lies 36 meV per atom above another structure of this formula, one from the Materials Project in space group P6/mmm."]}, "run_times": {"this_property": ["Our DFT code, r²SCAN single point with density of states, 2 runs (6 atoms, 9×9×9 k-mesh, 16×16×16 k-mesh for the density of states): 22 to 26 s each on 16 vCPUs (AMD EPYC).", "Of these, the runs added for the analysis of the shells (methods run: r²SCAN) used 5.9 vCPU-minutes.", "Of these, the runs added for the analysis of the Fermi level (methods run: r²SCAN) used 6.9 vCPU-minutes.", "A calculation may also rest on runs that weren't added for it."]}}